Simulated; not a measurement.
{"formula": "K2TiTeS2", "space_group": "Cmcm", "property": "electric field gradients and quadrupole couplings", "method": {"name": "r²SCAN+rVV10", "program": "dft", "known_error": "In our tests on 74 crystals, 83 quadrupole couplings of various elements lay typically 10% from the measured ones, and within 25% four times in five, though small ones can be far off."}, "notes": ["The gradients are for atoms at rest. Vzz is the tensor's principal value of largest size. A coupling is the size of eQVzz/h, for the isotope's tabulated quadrupole moment Q (Stone, IAEA, INDC(NDS)-0833, 2021).", "Spin–orbit coupling is left out, which can move the gradients at and beside Te. In our tests it moved some heavy elements' by next to nothing, and Bi's in Bi₂Se₃ by over half.", "The remaining notes are on the crystal's structure and ground state.", "Without spin–orbit coupling, a narrow gap in r²SCAN+rVV10 of a compound of Sb, Te, Hg or Tl can be too wide as well as too narrow."], "caution": "Some of these results are doubtful; see the notes after them.", "values": {"sites": {"K": {"Vzz_1e21_V_per_m2": 1.33, "asymmetry": 0.99, "isotope": "39K", "quadrupole_coupling_size_MHz": 1.94, "highest_NQR_line_MHz": 1.12}, "Ti": {"Vzz_1e21_V_per_m2": 3.82, "asymmetry": 0.41, "Vzz_axis": "along b (towards a neighbouring Te)", "isotope": "49Ti", "quadrupole_coupling_size_MHz": 22.8, "highest_NQR_line_MHz": 4.81}, "Te": {"Vzz_1e21_V_per_m2": 4.06, "asymmetry": 0.18}, "S": {"Vzz_1e21_V_per_m2": 1.41, "asymmetry": 0.59, "isotope": "33S", "quadrupole_coupling_size_MHz": 2.37, "highest_NQR_line_MHz": 1.25}}}, "structure": {"cell": {"a": 11.417, "b": 9.131, "c": 6.497}, "sites": [["K", "8g", 0.1687, 0.1876, 0.25], ["Ti", "4c", 0, 0.5703, 0.25], ["Te", "4c", 0, 0.8532, 0.25], ["S", "8e", 0.3577, 0, 0]], "relaxed_in": "r²SCAN+rVV10", "starting_structure": "a calculated one, made by putting other elements into a structure from the Materials Project or the Crystallography Open Database and relaxing it with the learned potential PET-OMat"}, "ground_state": {"method": "r²SCAN+rVV10", "program": "dft", "energy_above_hull_meV_per_atom": 0, "magnetic_order": "none"}, "notes_on_the_results": {"notes": ["Where the asymmetry is near 1, Vzz's sign and axis say little."]}, "run_times": {"this_property": ["r²SCAN+rVV10 single point with electric field gradients (12 atoms, 120 k-points): 28 s on 4 vCPUs (Intel Xeon)."]}}